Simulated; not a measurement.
{"material": "amorphous Al₆₄Si₃₆ oxide", "family": "silicate glasses and oxynitrides", "design": {"base": "Si", "second": "Al", "second_percent": 64, "third": null, "third_percent": 0, "fourth": null, "fourth_percent": 0, "nitrogen": 0}, "nominal_atomic_percent": {"Al": 23.88, "O": 62.69, "Si": 13.43}, "method": "One cell of this glass, which learned potentials quenched from the melt and DFT then relaxed. One cell's values scatter about the glass's. Springs kept the hot anions from pairing. So fast a quench leaves more disorder than a real glass has, and the composition may really crystallise or unmix. VASP then calculated the cells in r²SCAN+rVV10 at one k-point, without spin. A cell counts as relaxed if no force is over 0.15 eV/Å. A learned potential proposes how the ions follow a strain or a field, and directions in which it slides are pinned. That can leave one cell's modulus a fifth too high. The moduli are Voigt's averages, an upper bound. Neighbours are counted within 1.32 times the cation's usual distance to its three nearest anions, and their means are over the cations. The mean bond length averages each kind of bond's median. The formation energy is from the elements' crystals and molecules, whose runs had their own cutoff and k-meshes, with no correction. The electrons' responses are plain r²SCAN's. The spectrum is of independent electrons on a finer mesh, with the empty bands raised by HSE06's shift. Tauc's line is fitted where α is 30,000 to 200,000 per cm, and no gap is given where it ends well below the cells' lowest transitions. The index is at 633 nm, from ε∞ in a finite field, with that spectrum's dispersion.", "check_against_measurements": {"summary": "Against measurements on dense films and bulk glasses of oxides and oxynitrides, this method's mean error, and its root-mean-square error in a change, were: density 1% low and 5% (45 cases); Young's modulus 18% low and 21% (29 cases); index 1% high and 3% (34 cases); dielectric constant κ 3% low and 37% (76 cases); Tauc gap 13% low and 23% (31 cases, and 1 with no value). Over amorphous materials of all sorts, they were 1% high and 2% for 50 bond lengths, and 1% high and 13% for 53 coordination numbers. No formation energy or thermal conductivity was compared.", "properties": {"density": {"bar": "met", "least_change_taken_as_resolved": "12%"}, "Young's modulus": {"bar": "missed, with an error in a change of 21% (23% among films), against a bar of 11% and 64% for predicting no change", "least_change_taken_as_resolved": "26%"}, "refractive index": {"bar": "missed, with an error in a change of 4.1% among films, against a bar of 3.5% and 19% for predicting no change", "least_change_taken_as_resolved": "7%"}, "dielectric constant κ": {"bar": "missed, with an error in a change of 37% (45% among films), against a bar of 15% and 90% for predicting no change", "least_change_taken_as_resolved": "45%"}, "Tauc gap": {"bar": "missed, with an error in a change of 23%, against a bar of 9% and 39% for predicting no change", "least_change_taken_as_resolved": "26%"}, "mean bond length": {"bar": "missed, with an error in a change of 2.7% among films, against a bar of 2% and 22% for predicting no change", "least_change_taken_as_resolved": "4%"}, "mean coordination number": {"bar": "missed, with an error in a change of 13% (15% among films), against a bar of 10% and 69% for predicting no change", "least_change_taken_as_resolved": "17%"}}}, "atoms_in_the_cell": {"Al": 24, "O": 64, "Si": 14}, "density_g_per_cm3": 2.856, "youngs_modulus_gpa": 129.154, "mean_coordination": 4.368, "mean_bond_length_angstrom": 1.735, "formation_energy_ev_per_atom": -3.105, "static_dielectric_constant": 6.43, "refractive_index": 1.607, "tauc_gap_ev": 6.15, "bulk_modulus_gpa": 73.605, "shear_modulus_gpa": 53.478, "electronic_dielectric_constant": 2.55, "hse06_gap_between_levels_at_gamma_ev": 5.796, "failures": [], "structure_from_the_learned_potential": {"cubic_cell_side_angstrom": 10.646, "positions_angstrom": {"Al": [[3.387, 1.434, 0.25], [0.063, 7.686, 5.106], [9.725, 3.906, 1.401], [3.509, 3.689, 5.302], [9.562, 9.475, 2.899], [7.095, 2.11, 1.474], [4.665, 5.291, 8.077], [9.384, 4.692, 5.097], [1.653, 1.091, 5.523], [6.678, 3.5, 4.237], [4.076, 4.657, 0.082], [0.607, 0.648, 0.551], [8.332, 6.276, 3.202], [4.543, 3.688, 2.573], [9.743, 6.946, 1.104], [7.851, 3.981, 7.828], [7.756, 6.514, 9.612], [1.665, 9.504, 9.531], [6.268, 10.508, 0.08], [3.036, 2.648, 7.828], [1.464, 10.128, 3.355], [2.797, 7.178, 8.826], [2.73, 9.036, 6.418], [5.788, 7.753, 4.3]], "O": [[6.65, 1.411, 4.523], [9.021, 7.873, 2.392], [5.657, 0.878, 6.821], [4.757, 5.339, 1.615], [2.374, 4.548, 0.245], [4.723, 8.035, 1.524], [2.849, 2.177, 6.1], [0.054, 9.61, 10.299], [4.177, 2.916, 0.946], [0.077, 10.495, 2.045], [7.102, 7.06, 5.297], [6.257, 3.187, 2.525], [8.102, 4.909, 9.261], [8.636, 5.255, 6.632], [1.805, 7.585, 5.661], [5.297, 4.102, 9.527], [5.926, 9.993, 9.041], [9.084, 7.602, 10.212], [8.985, 9.636, 8.437], [1.33, 6.243, 9.054], [10.348, 1.671, 10.128], [9.553, 8.328, 6.238], [2.967, 3.193, 3.387], [2.823, 8.449, 10.391], [1.266, 1.325, 3.82], [9.578, 2.988, 7.986], [8.004, 4.669, 3.993], [9.916, 6.245, 4.41], [4.369, 9.276, 6.932], [2.263, 10.152, 5.162], [0.391, 1.039, 6.696], [7.975, 9.905, 0.23], [2.094, 0.422, 10.089], [3.987, 3.957, 7.168], [10.039, 3.136, 5.446], [0.397, 3.601, 2.523], [7.025, 9.428, 6.669], [10.564, 4.239, 10.322], [4.133, 1.882, 9.094], [7.771, 7.373, 7.911], [8.354, 10.253, 3.788], [6.246, 5.442, 7.348], [7.121, 3.258, 5.986], [4.993, 4.028, 4.397], [4.223, 7.151, 4.736], [8.449, 1.131, 6.497], [6.851, 2.551, 8.219], [6.54, 6.821, 2.872], [2.008, 8.743, 8.025], [0.26, 8.952, 3.936], [3.567, 6.593, 7.213], [4.056, 6.122, 9.546], [6.56, 6.774, 0.169], [2.647, 9.532, 2.237], [2.474, 5.092, 5.22], [1.891, 1.725, 1.388], [1.518, 2.984, 8.582], [8.936, 5.485, 1.656], [6.589, 0.484, 2.036], [5.838, 9.454, 3.987], [8.695, 2.579, 1.407], [0.708, 6.469, 0.929], [4.432, 10.498, 0.587], [6.335, 1.694, 10.539]], "Si": [[5.664, 6.719, 1.475], [5.674, 2.54, 9.301], [6.933, 1.651, 6.206], [9.128, 9.273, 9.989], [9.798, 2.03, 6.593], [1.591, 2.576, 2.757], [0.066, 2.929, 9.25], [3.06, 6.496, 5.631], [5.685, 10.01, 7.454], [3.617, 9.109, 1.054], [8.406, 8.814, 7.201], [6.826, 0.003, 3.59], [7.386, 6.314, 6.664], [1.162, 5.444, 10.426]]}}, "structure_relaxed_by_dft": {"cubic_cell_side_angstrom": 10.628, "positions_angstrom": {"Al": [[3.379, 1.431, 0.25], [0.069, 7.674, 5.099], [9.705, 3.904, 1.401], [3.514, 3.672, 5.296], [9.538, 9.478, 2.905], [7.084, 2.109, 1.467], [4.665, 5.284, 8.063], [9.389, 4.681, 5.081], [1.647, 1.083, 5.512], [6.679, 3.484, 4.235], [4.071, 4.641, 0.079], [0.602, 0.649, 0.548], [8.317, 6.273, 3.205], [4.545, 3.687, 2.571], [9.734, 6.949, 1.113], [7.833, 3.975, 7.791], [7.753, 6.49, 9.593], [1.655, 9.484, 9.513], [6.256, 10.487, 0.088], [3.025, 2.648, 7.817], [1.455, 10.116, 3.349], [2.794, 7.163, 8.803], [2.724, 9.013, 6.402], [5.781, 7.747, 4.29]], "O": [[6.631, 1.433, 4.537], [9.004, 7.873, 2.396], [5.619, 0.874, 6.811], [4.75, 5.331, 1.611], [2.369, 4.536, 0.247], [4.715, 8.021, 1.523], [2.839, 2.171, 6.092], [0.055, 9.588, 10.293], [4.175, 2.909, 0.941], [0.068, 10.49, 2.044], [7.098, 7.06, 5.28], [6.258, 3.193, 2.517], [8.087, 4.882, 9.241], [8.634, 5.249, 6.611], [1.802, 7.564, 5.648], [5.292, 4.088, 9.502], [5.911, 9.97, 9.035], [9.066, 7.589, 10.2], [8.962, 9.636, 8.432], [1.328, 6.222, 9.021], [10.321, 1.658, 10.097], [9.549, 8.314, 6.237], [2.969, 3.19, 3.376], [2.819, 8.43, 10.368], [1.263, 1.327, 3.811], [9.556, 2.983, 7.963], [8.001, 4.657, 3.984], [9.905, 6.24, 4.397], [4.362, 9.237, 6.921], [2.266, 10.131, 5.146], [0.39, 1.016, 6.69], [7.956, 9.891, 0.248], [2.091, 0.419, 10.067], [3.993, 3.944, 7.156], [10.035, 3.119, 5.429], [0.395, 3.612, 2.522], [7.012, 9.415, 6.659], [10.539, 4.234, 10.31], [4.118, 1.872, 9.075], [7.763, 7.363, 7.904], [8.334, 10.256, 3.801], [6.243, 5.433, 7.331], [7.127, 3.275, 5.991], [4.994, 4.017, 4.397], [4.221, 7.124, 4.716], [8.428, 1.122, 6.491], [6.834, 2.523, 8.178], [6.536, 6.817, 2.866], [2.008, 8.726, 8.008], [0.251, 8.951, 3.941], [3.565, 6.573, 7.194], [4.047, 6.106, 9.531], [6.55, 6.758, 0.159], [2.632, 9.519, 2.23], [2.462, 5.062, 5.217], [1.887, 1.727, 1.38], [1.508, 2.99, 8.563], [8.925, 5.485, 1.653], [6.565, 0.495, 2.044], [5.816, 9.45, 3.992], [8.689, 2.566, 1.398], [0.717, 6.476, 0.923], [4.424, 10.483, 0.589], [6.334, 1.686, 10.514]], "Si": [[5.658, 6.707, 1.47], [5.663, 2.523, 9.277], [6.91, 1.669, 6.242], [9.109, 9.259, 9.981], [9.781, 2.014, 6.578], [1.587, 2.579, 2.751], [0.052, 2.927, 9.23], [3.055, 6.47, 5.612], [5.67, 9.987, 7.445], [3.607, 9.093, 1.051], [8.398, 8.806, 7.194], [6.803, 0.023, 3.603], [7.385, 6.309, 6.647], [1.159, 5.436, 10.405]]}}, "run_times": ["melt and quench on the learned potential PET-MAD-S 1.6 (with VASP's single points, to correct its pressure), 6 runs (99 to 102 atoms): 2,758 to 7,194 s each on 4 vCPUs (AMD EPYC, Intel Xeon).", "r²SCAN+rVV10 relaxation in VASP, 6 runs (99 to 102 atoms): 201 to 359 s each on 16 vCPUs (AMD EPYC, Intel Xeon).", "r²SCAN response to a field in VASP, 4 runs (99 to 102 atoms): 758 to 1,826 s each on 16 vCPUs (AMD EPYC).", "r²SCAN+rVV10 force constants in VASP, 4 runs (99 to 102 atoms): 426 to 543 s each on 16 vCPUs (AMD EPYC).", "r²SCAN+rVV10 elastic constants in VASP, 6 runs (99 to 102 atoms): 780 to 1,011 s each on 16 vCPUs (AMD EPYC).", "HSE06 levels in VASP, 4 runs (99 to 102 atoms): 121 to 138 s each on 16 vCPUs (AMD EPYC).", "r²SCAN optical spectrum in VASP, 4 runs (99 to 102 atoms): 314 to 677 s each on 16 vCPUs (AMD EPYC, Intel Xeon)."]}